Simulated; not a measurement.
{"formula": "C9H12N4S", "space_group": "P-1", "property": "spin–orbit splittings at the band edges", "method": {"name": "r²SCAN with spin–orbit coupling", "program": "dft", "known_error": "In our tests on 11 semiconductors with no atom heavier than tellurium, r²SCAN's split-off energies were typically 5% under the measured ones (in Carrier and Wei, arXiv:cond-mat/0403409), while its gaps are usually too narrow, and its spin splittings have had only one test against measurement (Sakano et al., arXiv:1205.3005)."}, "notes": ["The bands, and so the gap, were made self-consistent with spin–orbit coupling, with no atom moved.", "The crystal has an inversion, which with time reversal keeps every level twofold, so no band's spins are split.", "Coordinates of k are in the reciprocal axes of the conventional cell.", "The remaining notes are on the crystal's structure and ground state.", "In a crystal of molecules, the gap in r²SCAN+rVV10 was typically 35 to 45% narrower than by G₀W₀ in our tests."], "structure": {"cell": {"a": 7.203, "b": 7.361, "c": 9.517, "alpha": 96.87, "beta": 108.99, "gamma": 95.27}, "sites": [["C", "2i", 0.1623, 0.3497, 0.0593], ["C", "2i", 0.1804, 0.0787, 0.8897], ["C", "2i", 0.2087, 0.1629, 0.0364], ["C", "2i", 0.2278, 0.902, 0.8667], ["C", "2i", 0.246, 0.4814, 0.4456], ["C", "2i", 0.2735, 0.1814, 0.5302], ["C", "2i", 0.2957, 0.8125, 0.9906], ["C", "2i", 0.3133, 0.9025, 0.1322], ["C", "2i", 0.3197, 0.4702, 0.7115], ["H", "2i", 0.1063, 0.4116, 0.9584], ["H", "2i", 0.1177, 0.1521, 0.7967], ["H", "2i", 0.1273, 0.1213, 0.4501], ["H", "2i", 0.1773, 0.4824, 0.7279], ["H", "2i", 0.2101, 0.8345, 0.7542], ["H", "2i", 0.2632, 0.2473, 0.2993], ["H", "2i", 0.2931, 0.1286, 0.6351], ["H", "2i", 0.3315, 0.6731, 0.9785], ["H", "2i", 0.3544, 0.8327, 0.2299], ["H", "2i", 0.3888, 0.138, 0.4873], ["H", "2i", 0.4031, 0.6076, 0.7323], ["H", "2i", 0.4034, 0.386, 0.7896], ["N", "2i", 0.1703, 0.4526, 0.1821], ["N", "2i", 0.2271, 0.38, 0.3098], ["N", "2i", 0.2742, 0.0746, 0.156], ["N", "2i", 0.2891, 0.3825, 0.5595], ["S", "2i", 0.2187, 0.7066, 0.4663]], "relaxed_in": "r²SCAN+rVV10", "starting_structure": "a measured one from the Crystallography Open Database"}, "values": {"r²SCAN_gap_without_the_coupling_eV": 2.34, "r²SCAN_gap_with_the_coupling_eV": 2.34, "valence_top_at": "near k = (0.08, 0.33, −0.08)", "conduction_bottom_at": "near k = (−0.13, 0.13, 0.25)", "valence_spin_splitting_meV": 0, "valence_spin_splitting_coefficient_α_eV_Å": 0, "conduction_spin_splitting_meV": 0, "conduction_spin_splitting_coefficient_α_eV_Å": 0}, "ground_state": {"method": "r²SCAN+rVV10", "program": "dft", "energy_above_hull_meV_per_atom": 228, "magnetic_order": "none"}, "notes_on_the_results": {"notes": ["Without the coupling, neither edge is a threefold level that lies clear of the other bands, so no split-off energy is given."]}, "run_times": {"this_property": ["r²SCAN single point, 2 runs (52 atoms): 9 s (24 k-points) and 16 s (100 k-points) on 16 vCPUs (AMD EPYC).", "r²SCAN single point with band energies, 2 runs (52 atoms, 24 k-points): 16 s (bands at 62 k-points) and 19 s (bands at 107 k-points) on 16 vCPUs (AMD EPYC).", "r²SCAN+SOC single point with band energies (52 atoms, 24 k-points, with a search for the band edges over many further k-points): 21 s on 16 vCPUs (AMD EPYC).", "Together these used 22 vCPU-minutes."]}}